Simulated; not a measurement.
{"step": "Ru(PF3)* → Ru* + PF3*", "covered_by": "CO*, 6 in the cell, or 5.9 a nm²", "face": "Ru(0001)", "about": "Part of a network of reactions for the thermal atomic layer deposition of Ru on itself. The slab was cut from the crystal at rev-vdW-DF2's lattice (a = 2.711, c = 4.276 Å), and is 6.4 Å thick, with its lowest 50% of atoms held. In rev-vdW-DF2's tests of this slab with Cl, CO and an adatom, a finer k-mesh than the energies' moved an energy of adsorption by up to 0.01 eV (0.5%), a wider cell (where the site was the same) by 0.01 eV (0.6%), and more held layers by 0.07 eV (3.3%), where the percentages are of those energies' mean size.", "method": "Plane-wave PAW DFT in our DFT code. rev-vdW-DF2 made the structures and vibrations, from starts that learned potentials proposed, and r²SCAN+rVV10, optB88-vdW and RPBE are single points on those structures. optB88-vdW is close kin to rev-vdW-DF2, so their agreement shows little. RPBE has no dispersion, so it binds large fragments too weakly, to the slab and to each other. A star marks what is adsorbed. Energies are electronic, with no zero-point energy unless they say so. PET-MAD ran with D3 dispersion. The slab is Ru64, with its lowest 32 atoms held, in a cell of 1.02 nm² by 22.5 Å, with a dipole correction. Its k-mesh is 2×2 shifted for structures and 3×3 shifted for energies, which are extrapolated from a Gaussian smearing of 0.2 eV. Each energy had a search for lower electronic states. rev-vdW-DF2's also tested for a magnet, and the other methods have spin only where it found one. In a bond or a structure the slab's atoms are marked (s) and the layer's (l), and z is from the slab's highest atom under the layer alone. Atoms count as bonded within 1.22 times the sum of their covalent radii plus 0.1 Å, and hollows of different stacking aren't told apart. Wavenumbers are with the slab held still, so by the reduced mass the stretch of a bond to one of its atoms is too low, by up to about half where that atom is much the lighter. The layer is held still too, so the stretch of a heavy atom's bond to one of its light atoms can be several times too low. The layer's copies are spectators, and whatever the equation names is added to them. Every structure has that same count, which stay whole on the slab but are arranged anew, and its energy is taken against the layer alone, as its own search arranged it, which needn't be the lowest way. What is added can squeeze the spectators into the rest of a small cell, which can cost more than on a wide face at this coverage. Only a metal atom that is added, bare or in a complex, may bond to spectators, and not if one of its ligands is their like. Any other bond to one counts as another species, and so as another step. Whether such a layer would form, or last at a process's temperature, isn't tested here. Each reactant and product is at its lowest found, in a cell of its own with the whole layer.", "the_layer_alone_in_rev-vdW-DF2": {"copies_by_their_bonds": {"C to 1 Ru": 6}}, "search": "The learned potential PET-MAD began 18 scans and 40 guesses with the bonds half made, tried tops in 80 further arrangements of the spectators, and refined the lowest. DFT tried 2 of its lowest paths, and a lower one may exist. Moves between sites, of the spectators too, are taken to be faster than the step.", "known_errors": ["Against 15 barriers of small molecules on Ru, Rh, Ir and NiAl, derived from measurements (three are those of functionals that match molecular beams, one of them RPBE), the mean absolute error was 0.41 eV (46% of the mean size) in rev-vdW-DF2, 0.50 (55%) in r²SCAN+rVV10, 0.35 (39%) in optB88-vdW and 0.16 (18%) in RPBE. On average rev-vdW-DF2 put the 7 from the gas 0.56 eV (77%) too low, the 5 splittings on the surface 0.29 eV (31%) too low and the 3 recombinations 0.28 eV (22%) too high. In rev-vdW-DF2, 29 differences between them of over 0.2 eV (0.87 on average) were 58% off, and 86% had the right sign. So rev-vdW-DF2 missed our pass mark (0.2 eV and 25%, with differences under 50% off and 85% right in sign). RPBE met it. Trends between faces are barely tested. No measured case had a halogen, a precursor or a large ligand, or was on Mo or a silicide.", "In all 26 whole reactions that were checked against tabulated enthalpies (of metal halides, carbonyls and RuO₄), all four methods put the way from the gaseous precursor to the film too far uphill, by a mean 1.6 to 1.9 eV a molecule (47% to 57% of the mean size). Their spread doesn't show this error, and how it's shared among the steps is unknown.", "That check is of clean faces. Among spectators only two values were checked, water's binding among O on Ru and CO's barrier to burning among O on Rh (with 0.44 of a layer, against the measured 0.5), and the mean absolute error was 0.18 eV (20% of the mean size) in rev-vdW-DF2, 0.33 (37%) in r²SCAN+rVV10, 0.18 (21%) in optB88-vdW and 0.27 (30%) in RPBE. These are too few for a pass.", "A lower arrangement may exist. A fragment that is no step's reactant has seldom had such a start.", "Of 161 random states and tops on covered faces, a search twice as long from another seed found one lower by over 0.1 eV for 29 (18%), by 1.12 eV at most, and only a higher one for 25. It found one for 1 of the 2 that had none.", "In 14 random cases with no spin in the narrower cells, VASP's r²SCAN+rVV10 gave the saddles' heights over their two ends within 0.008 eV of this program's on average (1.0% of their mean size), and 0.04 eV at worst."], "outcome": "The top is a saddle that was converged on DFT's forces, with a negative curvature along its mode. DFT relaxations from its two sides gave the structures before and after it. Those could stop at 0.05 eV/Å, so either may be a shelf and no true minimum.", "top_above_the_reactants_eV": {"covered": {"rev-vdW-DF2": 0.32, "r²SCAN+rVV10": 0.26, "optB88-vdW": 0.3, "RPBE": 0.21, "range": "0.11 eV, 40% of their mean size (0.06 eV without RPBE)"}, "clean": {"rev-vdW-DF2": 0.44, "r²SCAN+rVV10": 0.52, "optB88-vdW": 0.46, "RPBE": 0.47}}, "top_above_the_products_eV": {"covered": {"rev-vdW-DF2": 0.36, "r²SCAN+rVV10": 0.34, "optB88-vdW": 0.49, "RPBE": 0.7, "range": "0.36 eV, 76% of their mean size (0.15 eV without RPBE)"}, "clean": {"rev-vdW-DF2": 0.48, "r²SCAN+rVV10": 0.52, "optB88-vdW": 0.5, "RPBE": 0.6}}, "reaction_energy_eV": {"covered": {"rev-vdW-DF2": -0.04, "r²SCAN+rVV10": -0.07, "optB88-vdW": -0.2, "RPBE": -0.49, "range": "0.45 eV, 225% of their mean size (0.16 eV without RPBE)", "signs": "agree"}, "clean": {"rev-vdW-DF2": -0.04, "r²SCAN+rVV10": 0.0, "optB88-vdW": -0.04, "RPBE": -0.13}}, "rise_of_the_top_from_the_clean_face_eV": {"rev-vdW-DF2": 0.22, "r²SCAN+rVV10": 0.17, "optB88-vdW": 0.29, "RPBE": 0.85, "range": "0.68 eV, 178% of their mean size (0.12 eV without RPBE)", "signs": "agree"}, "rates": {"about": "By transition-state theory, at kT/h over the highest in free energy of the top and the two sides, with no tunnelling, diffusion or count of equivalent paths. Where two fragments meet, a constant is per site, and is to be multiplied by both coverages. The adsorbate's atoms vibrate harmonically on a rigid slab, with imaginary modes and those under 50 cm⁻¹ raised to that, which understates the entropy of what is loosely bound. They leave out the layer's own vibrations and the entropy of its arrangements.", "°C": [200, 300, 400], "forward": {"rev-vdW-DF2_zero_point_change_to_the_top_eV": -0.02, "rev-vdW-DF2_prefactor_over_the_top_at_300_°C_per_s": "1.3e+12", "log10_rate_constant_per_s": {"rev-vdW-DF2": [8.9, 9.5, 9.9], "r²SCAN+rVV10": [9.5, 9.9, 10.3], "optB88-vdW": [9.1, 9.7, 10.0], "RPBE": [10.1, 10.5, 10.7], "range": [1.2, 1.0, 0.8], "range_without_RPBE": [0.6, 0.4, 0.4]}}, "backward": {"rev-vdW-DF2_zero_point_change_to_the_top_eV": -0.02, "rev-vdW-DF2_prefactor_over_the_top_at_300_°C_per_s": "7.8e+11", "log10_rate_constant_per_s": {"rev-vdW-DF2": [8.3, 8.9, 9.4], "r²SCAN+rVV10": [8.5, 9.1, 9.5], "optB88-vdW": [6.9, 7.7, 8.4], "RPBE": [4.6, 5.9, 6.8], "range": [3.9, 3.2, 2.7], "range_without_RPBE": [1.6, 1.4, 1.1]}}}, "in_rev-vdW-DF2": {"apart": {"Ru(PF3)*": "Ru to 3 Ru; P to 1 Ru", "Ru*": "Ru to 3 Ru", "PF3*": "P to 1 Ru"}, "along_the_path": {"before": {"eV_against_the_top_on_the_structures_mesh": -0.29, "parting_Ru1–P3_Å": 2.4, "bonded": "Ru to 3 Ru; P to 1 Ru; F to 1 Ru; Ru to a spectator's C; Ru to a spectator's O"}, "top": {"eV_against_the_top_on_the_structures_mesh": 0.0, "parting_Ru1–P3_Å": 3.31, "bonded": "Ru to 3 Ru; P to 2 Ru; Ru to a spectator's C; Ru to a spectator's O"}, "after": {"eV_against_the_top_on_the_structures_mesh": -0.3, "parting_Ru1–P3_Å": 3.82, "bonded": "Ru to 3 Ru; P to 1 Ru; Ru to a spectator's C; Ru to a spectator's O"}}, "at_the_top": {"bonds_to_the_slab_Å": {"Ru1–Ru(s)": [2.42, 2.64, 2.65], "P3–Ru(s)": [2.35, 2.46]}, "own_bonds_Å": {"F2–P3": 1.61, "P3–F4": 1.66, "P3–F5": 1.61}, "bader_charge_e": 0.31, "bader_charges_e": {"Ru1": 0.56, "F2": -0.79, "P3": 2.09, "F4": -0.77, "F5": -0.78}, "work_function_eV": {"the_layer_alone": 6.17, "with_it": 6.11}, "wavenumbers_cm-1": "23i 55 77 114 142 169 197 229 247 310 366 487 599 725 736", "to_the_nearest_spectators_Å": ["Ru1–C(l) 1.94", "Ru1–O(l) 2.13", "F2–C(l) 3.29"], "structure_Å": "Ru1 0.00 0.00 1.95; F2 -0.59 3.77 2.54; P3 0.82 3.21 1.97; F4 0.92 1.97 3.07; F5 1.73 4.10 2.95; Ru(s) -1.10 -0.58 -0.13; Ru(s) 1.63 -0.56 -0.06; Ru(s) 0.26 1.80 0.04; Ru(s) 1.60 4.09 -0.07; C(l) 1.79 -0.75 2.03; O(l) -2.03 0.40 2.46; C(l) -3.76 4.35 1.88"}}, "notes": ["On the clean face, the Ru–F distance is already 2.56 Å in the minimum before the saddle, which is past what counts as a bond. "], "doubts": ["Some of these results are doubtful; see the notes after them."], "notes_on_the_results": {"doubts": ["Ru(PF3)* has a ligand that touches its Ru only by another atom than the usual P, which is 3.41 Å away.", "Ru(PF3)* on the clean face has a ligand that touches its Ru only by another atom than the usual P, which is 3.43 Å away.", "Ru(PF3)* on the clean face is 0.45 eV higher in rev-vdW-DF2 in the lowest pose found with no bond past the usual limit."]}, "run_times": ["a search for a fragment's layers with the learned potential PET-MAD (104 atoms): 2,716 s on 16 vCPUs (AMD EPYC).", "anneals by molecular dynamics, and relaxations with a learned potential, and not DFT (76 atoms): 101 s on one shared H100.", "relaxations with a learned potential, and not DFT (76 atoms): 2 s on one shared H100.", "rev-vdW-DF2 relaxation of a slab in our DFT code, 4 runs (76 atoms): 64 to 133 s each on 16 vCPUs (AMD EPYC).", "rev-vdW-DF2 single point on a slab in our DFT code, with a search for lower electronic states, 3 runs (76 to 81 atoms): 46 to 316 s each on 16 vCPUs (AMD EPYC).", "a search for a fragment's poses with the learned potential PET-MAD (69 atoms): 763 s on 16 vCPUs (AMD EPYC).", "a search for a step's saddles with the learned potential PET-MAD, 2 runs (69 to 81 atoms): 1,815 to 2,031 s each on 16 vCPUs (AMD EPYC).", "a search for a fragment's poses among spectators with the learned potential PET-MAD (81 atoms): 379 s on 16 vCPUs (AMD EPYC).", "rev-vdW-DF2 search for a saddle and its ends in our DFT code, with the learned potential PET-MAD choosing the steps (81 atoms): 3,237 s on 16 vCPUs (Intel Xeon).", "r²SCAN+rVV10 single point on a slab in our DFT code, with a search for lower electronic states, 2 runs (76 to 81 atoms): 111 to 157 s each on 16 vCPUs (AMD EPYC).", "optB88-vdW single point on a slab in our DFT code, with a search for lower electronic states, 2 runs (76 to 81 atoms): 48 to 109 s each on 16 vCPUs (AMD EPYC, Intel Xeon).", "RPBE single point on a slab in our DFT code, with a search for lower electronic states, 2 runs (76 to 81 atoms): 41 to 50 s each on 16 vCPUs (AMD EPYC, Intel Xeon).", "rev-vdW-DF2 force constants of an adsorbate by finite differences in our DFT code (81 atoms): 804 s on 16 vCPUs (Intel Xeon)."]}